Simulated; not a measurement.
{"material": "amorphous Sb₄₆Sn₁₄Te₂₁S₁₉", "family": "selector and phase-change alloys", "design": {"base": "Sb", "second": "Te", "second_percent": 21, "third": "Sn", "third_percent": 14, "fourth": "S", "fourth_percent": 19}, "nominal_atomic_percent": {"S": 19.0, "Sb": 46.0, "Sn": 14.0, "Te": 21.0}, "method": "One cell of this glass, which learned potentials quenched from the melt and DFT then relaxed. One cell's values scatter about the glass's. The melts were cooled under a load, which was chosen to bring six trial glasses near their measured densities. So fast a quench leaves more disorder than a real glass has, and the composition may really crystallise or unmix. The cells were relaxed in r²SCAN+rVV10 at one k-point, without spin, first by VASP and then more tightly by our DFT code, which moved this cell's atoms by up to 0.05 Å. The density, the neighbours, the spectrum and HSE06's levels are our DFT code's, of the cells as it left them. The moduli, the formation energy and any dielectric constant are VASP's, of the cells as VASP had left them. A cell counts as relaxed if no force is over 0.15 eV/Å. A learned potential proposes how the ions follow a strain or a field, and directions in which it slides are pinned. That can leave one cell's modulus a fifth too high. The moduli are Voigt's averages, an upper bound. Neighbours are counted within 0.4 Å of the sum of their covalent radii but not across four-membered rings, and their means are over the atoms. The mean bond length averages each kind of bond's median. The formation energy is from the elements' crystals and molecules, whose runs had their own cutoff and k-meshes, with no correction. The electrons' responses are plain r²SCAN's. The spectrum is our DFT code's, of independent electrons on a 2×2×2 mesh, with the empty bands raised by HSE06's shift. Tauc's line is fitted where α is 100,000 to 400,000 per cm. The index is at 1550 nm, from that spectrum alone. The index leaves out the defects' absorption, below the Tauc gap or under 0.25 eV in r²SCAN. A nearly gapless cell's index can be a fifth from the others'. In plain r²SCAN this cell's gap is 0.32 eV at Γ, but 0.03 eV on the spectrum's mesh, so a gap at Γ overstates its band gap.", "check_against_measurements": {"summary": "Against measurements on chalcogenide films and glasses, this method's mean error, and its root-mean-square error in a change, were: density 3% low and 4% (32 cases, and 1 with no value); Young's modulus 14% low and 20% (32 cases); index 7% high and 11% (18 cases); dielectric constant κ 4% high and 24% (8 cases, and 2 with no value); Tauc gap 22% low and 29% (27 cases). Over amorphous materials of all sorts, they were 1% high and 2% for 50 bond lengths, and 1% high and 13% for 53 coordination numbers. Between like materials the Tauc gap did no better than predicting no change. There were too few cases to judge dielectric constant κ. No formation energy or thermal conductivity was compared. The check didn't have our DFT code's relaxation, spectra and levels, so the errors with those are untested.", "properties": {"density": {"bar": "met", "least_change_taken_as_resolved": "10%"}, "Young's modulus": {"bar": "missed, with an error in a change of 20%, against a bar of 13% and 44% for predicting no change", "least_change_taken_as_resolved": "22%"}, "refractive index": {"bar": "missed, with an error in a change of 11%, against a bar of 3.5% and 22% for predicting no change", "least_change_taken_as_resolved": "13%"}, "mean bond length": {"bar": "missed, with an error in a change of 2.7% among films, against a bar of 2% and 22% for predicting no change", "least_change_taken_as_resolved": "4%"}, "mean coordination number": {"bar": "missed, with an error in a change of 13% (15% among films), against a bar of 10% and 69% for predicting no change", "least_change_taken_as_resolved": "17%"}}, "failed": {"Tauc gap, between like materials": "an error in a change of 29%, against a bar of 9% and 24% for predicting no change"}}, "atoms_in_the_cell": {"S": 19, "Sb": 46, "Sn": 14, "Te": 21}, "density_g_per_cm3": 5.635, "youngs_modulus_gpa": null, "mean_coordination": 2.88, "mean_bond_length_angstrom": 2.823, "formation_energy_ev_per_atom": -0.078, "refractive_index": 5.107, "tauc_gap_ev": 0.41, "bulk_modulus_gpa": null, "shear_modulus_gpa": null, "hse06_gap_between_levels_at_gamma_ev": 0.425, "failures": ["It gave no response to a field. As VASP had left it, its Born charges missed their sum rule by over 0.1 e an atom, as a stalled run's can, and it is left out."], "structure_from_the_learned_potential": {"cubic_cell_side_angstrom": 14.456, "positions_angstrom": {"S": [[0.483, 7.97, 8.729], [12.077, 3.92, 5.931], [7.854, 3.832, 2.604], [9.366, 2.155, 14.121], [2.391, 5.489, 0.961], [4.299, 4.482, 3.622], [4.487, 7.095, 12.668], [1.117, 5.786, 11.778], [11.213, 10.838, 4.046], [13.239, 10.523, 6.85], [8.103, 5.859, 13.806], [1.882, 9.522, 11.536], [0.826, 4.621, 7.94], [13.13, 13.806, 2.623], [11.321, 2.58, 2.62], [14.187, 1.859, 0.397], [7.631, 7.223, 3.408], [3.745, 6.45, 6.995], [11.479, 2.14, 8.887]], "Sb": [[2.633, 9.919, 6.354], [11.362, 0.052, 12.047], [2.257, 12.51, 5.118], [11.83, 3.287, 11.355], [5.612, 8.788, 14.228], [1.884, 1.997, 9.136], [5.112, 11.949, 1.522], [6.119, 2.413, 8.526], [9.935, 0.3, 9.582], [6.715, 5.208, 11.831], [7.161, 7.247, 9.584], [6.097, 2.718, 4.708], [9.133, 13.476, 2.4], [8.345, 13.009, 5.153], [3.158, 3.225, 1.777], [0.027, 2.138, 11.341], [2.632, 13.844, 10.242], [8.875, 8.962, 11.094], [13.194, 8.915, 12.985], [5.644, 10.745, 12.095], [10.076, 8.495, 1.165], [8.224, 11.699, 10.268], [9.726, 11.259, 7.815], [0.677, 10.677, 8.414], [2.42, 4.606, 5.864], [11.871, 13.074, 8.317], [7.404, 9.058, 6.896], [12.458, 10.838, 10.985], [10.814, 7.3, 13.069], [0.711, 14.238, 1.392], [4.704, 8.643, 10.321], [5.664, 7.28, 5.29], [3.161, 9.744, 0.986], [7.461, 1.132, 1.189], [7.904, 11.136, 1.157], [8.007, 10.351, 4.153], [9.985, 4.128, 0.981], [13.493, 2.006, 6.646], [2.796, 11.274, 12.944], [11.83, 10.831, 1.606], [5.324, 13.239, 5.393], [5.753, 1.273, 12.033], [11.031, 9.078, 9.195], [5.145, 10.653, 4.06], [10.215, 11.888, 12.431], [9.086, 5.551, 4.513]], "Sn": [[11.437, 0.581, 0.853], [13.706, 3.43, 2.377], [9.896, 3.902, 7.8], [13.863, 7.265, 10.828], [14.029, 13.69, 11.128], [12.445, 8.62, 4.933], [3.525, 7.013, 2.774], [2.59, 6.336, 9.356], [14.304, 6.352, 1.717], [13.31, 6.049, 7.035], [2.037, 7.647, 13.343], [13.629, 12.119, 4.656], [2.189, 3.133, 13.021], [6.441, 5.711, 1.398]], "Te": [[3.217, 0.322, 13.001], [14.299, 12.489, 13.768], [8.241, 1.603, 6.648], [12.461, 4.918, 13.776], [5.65, 14.22, 9.534], [0.798, 2.048, 4.349], [8.343, 3.19, 10.622], [14.301, 9.803, 2.448], [11.422, 6.644, 2.791], [7.186, 13.717, 13.489], [3.86, 3.567, 10.529], [6.881, 5.015, 6.435], [4.851, 10.703, 7.947], [11.728, 14.335, 5.771], [1.032, 6.867, 4.429], [4.965, 0.341, 2.981], [1.136, 13.569, 7.447], [3.985, 1.905, 6.514], [11.771, 5.723, 9.733], [5.303, 3.284, 14.392], [9.927, 7.542, 6.497]]}}, "structure_relaxed_by_dft": {"cubic_cell_side_angstrom": 14.596, "positions_angstrom": {"S": [[0.475, 8.051, 8.803], [12.161, 3.949, 6.084], [7.912, 3.607, 2.685], [9.397, 2.164, 14.298], [2.663, 5.848, 0.966], [4.526, 4.502, 3.611], [4.469, 7.135, 12.672], [1.119, 5.876, 11.807], [11.37, 10.866, 4.093], [13.376, 10.598, 6.967], [8.15, 5.879, 14.001], [1.893, 9.66, 11.536], [0.95, 4.659, 7.882], [13.2, 13.922, 2.657], [11.453, 2.481, 2.612], [14.321, 1.749, 0.409], [7.786, 7.199, 3.419], [3.932, 6.325, 7.078], [11.601, 2.124, 9.081]], "Sb": [[2.733, 10.073, 6.594], [11.432, 0.005, 12.128], [2.401, 12.558, 5.16], [11.911, 3.409, 11.552], [5.64, 8.68, 14.271], [1.821, 2.004, 9.291], [5.319, 11.969, 1.458], [6.21, 2.66, 8.678], [9.934, 0.345, 9.702], [6.634, 5.083, 12.276], [7.223, 7.309, 9.615], [5.934, 2.603, 4.68], [9.217, 13.684, 2.402], [8.5, 13.158, 5.113], [3.101, 3.573, 1.743], [14.543, 2.219, 11.503], [2.604, 13.969, 10.374], [9.008, 9.049, 11.001], [13.242, 8.968, 13.065], [5.741, 10.702, 12.212], [10.274, 8.443, 1.234], [8.289, 11.769, 10.265], [9.833, 11.379, 7.797], [0.684, 10.973, 8.474], [2.5, 4.604, 5.848], [11.831, 13.321, 8.332], [7.525, 8.921, 7.158], [12.466, 10.957, 11.164], [10.907, 7.304, 13.203], [0.646, 14.275, 1.403], [4.778, 8.77, 10.271], [5.729, 7.246, 5.411], [3.303, 9.874, 0.909], [7.473, 1.109, 1.097], [8.217, 11.186, 1.353], [8.093, 10.476, 4.226], [10.009, 4.021, 1.172], [13.565, 1.961, 6.656], [2.945, 11.372, 12.893], [11.864, 10.894, 1.657], [5.215, 13.421, 5.434], [5.738, 1.207, 12.118], [11.22, 9.251, 9.15], [5.244, 10.831, 4.081], [10.16, 12.037, 12.524], [9.233, 5.603, 4.596]], "Sn": [[11.599, 0.465, 0.867], [13.818, 3.509, 2.284], [10.146, 3.881, 7.839], [13.997, 7.359, 10.892], [14.191, 13.888, 11.36], [12.925, 8.795, 4.845], [3.657, 7.441, 2.771], [2.595, 6.379, 9.449], [14.563, 6.988, 1.695], [13.546, 6.154, 7.146], [2.035, 7.787, 13.338], [13.573, 12.403, 4.888], [2.107, 3.076, 13.261], [6.548, 5.584, 1.59]], "Te": [[3.121, 0.289, 13.14], [14.433, 12.516, 13.902], [8.302, 1.654, 6.936], [12.512, 5.003, 13.993], [5.633, 14.534, 9.513], [0.681, 2.125, 4.402], [8.181, 3.023, 10.975], [14.479, 10.004, 2.391], [11.783, 6.697, 2.828], [7.23, 13.818, 13.521], [3.723, 3.561, 10.741], [7.03, 4.956, 6.362], [5.011, 10.865, 8.133], [11.515, 14.532, 5.813], [1.199, 7.127, 4.409], [4.905, 0.283, 2.993], [1.109, 13.703, 7.413], [3.882, 2.038, 6.665], [11.931, 5.766, 9.812], [5.334, 3.271, 14.434], [10.065, 7.552, 6.512]]}}, "structure_as_vasp_had_left_it": {"cubic_cell_side_angstrom": 14.585, "positions_angstrom": {"S": [[0.487, 8.04, 8.787], [12.144, 3.954, 6.077], [7.903, 3.601, 2.687], [9.397, 2.157, 14.285], [2.649, 5.846, 0.959], [4.523, 4.509, 3.601], [4.463, 7.138, 12.672], [1.119, 5.871, 11.809], [11.349, 10.854, 4.093], [13.367, 10.577, 6.954], [8.148, 5.882, 13.987], [1.899, 9.654, 11.522], [0.948, 4.644, 7.878], [13.206, 13.926, 2.664], [11.462, 2.502, 2.601], [14.323, 1.752, 0.399], [7.776, 7.196, 3.417], [3.926, 6.327, 7.082], [11.594, 2.12, 9.067]], "Sb": [[2.729, 10.061, 6.572], [11.43, 0.014, 12.13], [2.389, 12.561, 5.154], [11.887, 3.389, 11.533], [5.631, 8.684, 14.291], [1.835, 1.997, 9.258], [5.309, 11.98, 1.447], [6.19, 2.655, 8.653], [9.92, 0.339, 9.695], [6.635, 5.105, 12.24], [7.227, 7.28, 9.63], [5.958, 2.619, 4.665], [9.216, 13.697, 2.427], [8.492, 13.135, 5.146], [3.104, 3.564, 1.732], [14.532, 2.217, 11.469], [2.611, 13.943, 10.366], [9.02, 9.038, 11.001], [13.236, 8.96, 13.058], [5.747, 10.698, 12.216], [10.242, 8.448, 1.218], [8.271, 11.763, 10.272], [9.81, 11.374, 7.783], [0.683, 10.944, 8.475], [2.494, 4.599, 5.839], [11.828, 13.303, 8.323], [7.506, 8.92, 7.164], [12.464, 10.963, 11.158], [10.885, 7.302, 13.173], [0.666, 14.269, 1.406], [4.771, 8.737, 10.293], [5.711, 7.243, 5.408], [3.273, 9.872, 0.925], [7.462, 1.127, 1.106], [8.22, 11.198, 1.359], [8.077, 10.455, 4.233], [10.013, 4.035, 1.15], [13.55, 1.964, 6.656], [2.937, 11.376, 12.887], [11.851, 10.89, 1.655], [5.217, 13.414, 5.446], [5.74, 1.216, 12.104], [11.224, 9.245, 9.131], [5.225, 10.823, 4.074], [10.148, 12.028, 12.539], [9.236, 5.598, 4.585]], "Sn": [[11.591, 0.469, 0.869], [13.822, 3.523, 2.263], [10.132, 3.889, 7.837], [13.99, 7.354, 10.878], [14.187, 13.867, 11.352], [12.891, 8.769, 4.851], [3.65, 7.435, 2.767], [2.601, 6.366, 9.448], [14.547, 6.93, 1.695], [13.534, 6.148, 7.133], [2.022, 7.792, 13.338], [13.574, 12.373, 4.869], [2.089, 3.076, 13.25], [6.54, 5.586, 1.588]], "Te": [[3.121, 0.291, 13.134], [14.432, 12.494, 13.901], [8.303, 1.649, 6.916], [12.493, 4.982, 13.98], [5.641, 14.509, 9.502], [0.685, 2.147, 4.396], [8.177, 3.027, 10.956], [14.463, 9.98, 2.402], [11.749, 6.691, 2.817], [7.226, 13.804, 13.518], [3.736, 3.558, 10.731], [7.028, 4.953, 6.368], [5.018, 10.841, 8.119], [11.509, 14.516, 5.799], [1.183, 7.109, 4.416], [4.914, 0.275, 2.984], [1.088, 13.692, 7.417], [3.883, 2.022, 6.647], [11.916, 5.766, 9.798], [5.331, 3.28, 14.417], [10.067, 7.543, 6.513]]}}, "notes_on_the_results": {"why_null": "Values of youngs_modulus_gpa, bulk_modulus_gpa and shear_modulus_gpa that aren't known to be sound are left out."}, "run_times": ["melt and quench on a learned NEP in LAMMPS, and an anneal on PET-MAD-S 1.6, 6 runs (100 atoms): 900 to 1,447 s each on 4 vCPUs (AMD EPYC).", "r²SCAN+rVV10 relaxation in our DFT code, 6 runs (100 atoms): 83 to 310 s each on 8 vCPUs (AMD EPYC, Intel Xeon).", "r²SCAN optical spectrum and HSE06 levels in our DFT code, 6 runs (100 atoms): 139 to 177 s each on 16 vCPUs (AMD EPYC, Intel Xeon)."]}